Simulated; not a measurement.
{"formula": "Pd4Au2Sn", "space_group": "P1", "property": "electric field gradients and quadrupole couplings", "method": {"name": "r²SCAN", "program": "our DFT code", "known_error": "These runs use's own PAW data, which differ from the ground state's."}, "notes": ["The gradients are for atoms at rest. Vzz is the tensor's principal value of largest size. A coupling is the size of eQVzz/h, for the isotope's tabulated quadrupole moment Q (Stone, IAEA, INDC(NDS)-0833, 2021). A site's number counts its element's sites in the structure's order.", "Spin–orbit coupling is left out, which can move the gradients at and beside Au and Sn. In our tests it moved some heavy elements' by next to nothing, and Bi's in Bi₂Se₃ by over half."], "caution": "Some of these results are doubtful; see the notes after them.", "structure": {"cell": {"a": 5.65, "b": 6.503, "c": 7.018, "alpha": 111.77, "beta": 92.68, "gamma": 104.11}, "sites": [["Pd", "1a", 0, 0, 0], ["Pd", "1a", 0.0279, 0.2784, 0.427], ["Pd", "1a", 0.1177, 0.5613, 0.8689], ["Pd", "1a", 0.3891, 0.7082, 0.5833], ["Pd", "1a", 0.5227, 0.2703, 0.4153], ["Pd", "1a", 0.62, 0.5612, 0.861], ["Pd", "1a", 0.6689, 0.8414, 0.2896], ["Pd", "1a", 0.8014, 0.4041, 0.1386], ["Au", "1a", 0.158, 0.8483, 0.2917], ["Au", "1a", 0.2561, 0.1409, 0.7121], ["Au", "1a", 0.7538, 0.1369, 0.7077], ["Au", "1a", 0.8863, 0.6933, 0.5765], ["Sn", "1a", 0.3108, 0.4367, 0.1623], ["Sn", "1a", 0.4972, 0.9635, 0.0017]], "relaxed_in": "r²SCAN", "starting_structure": "a calculated one from the Alexandria database"}, "values": {"sites": {"Pd1": {"Vzz_1e21_V_per_m2": 6.72, "asymmetry": 0.5, "isotope": "105Pd", "quadrupole_coupling_size_MHz": 107, "highest_NQR_line_MHz": 30.8}, "Pd2": {"Vzz_1e21_V_per_m2": 2.63, "asymmetry": 0.62, "isotope": "105Pd", "quadrupole_coupling_size_MHz": 41.9, "highest_NQR_line_MHz": 11.8}, "Pd3": {"Vzz_1e21_V_per_m2": -4.72, "asymmetry": 0.27, "isotope": "105Pd", "quadrupole_coupling_size_MHz": 75.3, "highest_NQR_line_MHz": 22.3}, "Pd4": {"Vzz_1e21_V_per_m2": 6.63, "asymmetry": 0.32, "isotope": "105Pd", "quadrupole_coupling_size_MHz": 106, "highest_NQR_line_MHz": 31.2}, "Pd5": {"Vzz_1e21_V_per_m2": 4.53, "asymmetry": 0.97, "isotope": "105Pd", "quadrupole_coupling_size_MHz": 72.2, "highest_NQR_line_MHz": 19.2}, "Pd6": {"Vzz_1e21_V_per_m2": 2.51, "asymmetry": 0.78, "isotope": "105Pd", "quadrupole_coupling_size_MHz": 40.1, "highest_NQR_line_MHz": 11.0}, "Pd7": {"Vzz_1e21_V_per_m2": -4.93, "asymmetry": 0.16, "isotope": "105Pd", "quadrupole_coupling_size_MHz": 78.6, "highest_NQR_line_MHz": 23.5}, "Pd8": {"Vzz_1e21_V_per_m2": 6.43, "asymmetry": 0.73, "isotope": "105Pd", "quadrupole_coupling_size_MHz": 103, "highest_NQR_line_MHz": 28.4}, "Au1": {"Vzz_1e21_V_per_m2": -6.17, "asymmetry": 0.21, "Vzz_axis": "at 48° to its shortest bond (to Pd)", "isotope": "197Au", "quadrupole_coupling_size_MHz": 81.6, "highest_NQR_line_MHz": 41.1}, "Au2": {"Vzz_1e21_V_per_m2": 9.17, "asymmetry": 0.6, "Vzz_axis": "at 70° to its shortest bond (to Pd)", "isotope": "197Au", "quadrupole_coupling_size_MHz": 121, "highest_NQR_line_MHz": 64.2}, "Au3": {"Vzz_1e21_V_per_m2": 5.27, "asymmetry": 0.67, "Vzz_axis": "at 69° to its shortest bond (to Pd)", "isotope": "197Au", "quadrupole_coupling_size_MHz": 69.6, "highest_NQR_line_MHz": 37.3}, "Au4": {"Vzz_1e21_V_per_m2": 2.18, "asymmetry": 0.64, "Vzz_axis": "at 63° to its shortest bond (to Pd)", "isotope": "197Au", "quadrupole_coupling_size_MHz": 28.8, "highest_NQR_line_MHz": 15.4}, "Sn1": {"Vzz_1e21_V_per_m2": 9.28, "asymmetry": 0.47}, "Sn2": {"Vzz_1e21_V_per_m2": -8.98, "asymmetry": 0.57}}}, "ground_state": {"method": "r²SCAN", "program": "our DFT code", "energy_above_hull_meV_per_atom": 47, "magnetic_order": "none"}, "notes_on_the_results": {"notes": ["At Au3, a coarser mesh of k-points changes the gradient by 6%.", "At Au4, a coarser mesh of k-points changes the gradient by 20%.", "By Löwdin's projections in our DFT code, Au1's d orbitals hold 9.71 electrons, and dxy + dx²−y² − (dxz + dyz)/2 − dz² is −0.02, with z along the axis of Vzz; Au2's d orbitals hold 9.72 electrons, and dxy + dx²−y² − (dxz + dyz)/2 − dz² is +0.01, with z along the axis of Vzz; Au3's d orbitals hold 9.73 electrons, and dxy + dx²−y² − (dxz + dyz)/2 − dz² is +0.01, with z along the axis of Vzz. These counts move charge from anions to cations, so they compare only between sites with like neighbours, and to about 0.03 electron. A positive imbalance makes Vzz more positive, but uneven p orbitals, which aren't counted, often outweigh it.", "The gradient at Pd1, Pd2, Pd3, Pd4, Pd5, Pd6, Pd7 and Pd8 is what is left of large parts that cancel. In our repeats of gradients over 0.3 × 10²¹ V/m² that passed our other checks, our DFT code's and VASP's sizes differed by over a quarter at 3 of 36 sites of Pd.", "The gradient at Au1, Au2, Au3 and Au4 is less sure than the known error says. Those of linear gold(I) were 11 to 38% too small, and those of square-planar gold(III) up to 1.9 mm/s off, most of all where the measured one is near zero.", "At Pd1, Pd2, Pd3, Pd4, Pd5, Pd6, Pd7, Pd8, Sn1 and Sn2, a coarser mesh of k-points may change the gradient by up to a quarter, or by 0.04 × 10²¹ V/m² where it is small.", "Where the asymmetry is near 1, Vzz's sign and axis say little."]}, "run_times": {"this_property": ["Our DFT code, r²SCAN single point with electric field gradients (14 atoms, 864 k-points): 2.5 min on 16 vCPUs (Intel Xeon).", "Our DFT code, r²SCAN single point with electric field gradients on a coarser k-mesh as a check (14 atoms, 432 k-points): 1.7 min on 16 vCPUs (Intel Xeon).", "Our DFT code, r²SCAN single point (14 atoms, 432 k-points): 2.3 min on 16 vCPUs (Intel Xeon).", "Together these used 1.7 vCPU-hours."]}}